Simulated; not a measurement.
{"material": "amorphous B₅₇Si₄₃ oxide", "nominal_atomic_percent": {"B": 20.99, "O": 63.17, "Si": 15.84}, "how_its_cells_were_made": "The learned potential PET-MAD-S 1.6 cooled 6 melts of about 101 atoms (starting temperature 3800 to 4500 K) at 110 to 120 K/ps, with its pressure corrected to DFT's, to 45% of their starting temperature, and then to 300 K in a few ps. VASP, in r²SCAN+rVV10 without spin, then relaxed each glass's atoms and volume at 0 K. Springs kept the hot anions from pairing. So fast a quench leaves more disorder than a real glass has, and the composition may really crystallise or unmix.", "cell": "Number 4 of 6. One cell's values scatter about the glass's.", "atoms_in_the_cell": {"B": 20, "O": 62, "Si": 16}, "structure": {"method": "A learned potential's quench, last relaxed in r²SCAN+rVV10 by our DFT code.", "cubic_cell_side_angstrom": 11.242, "positions_angstrom": {"B": [[3.37, 2.62, 5.73], [1.05, 0.63, 7.58], [10.74, 4.9, 6.28], [2.96, 9.83, 0.44], [10.16, 5.06, 10.14], [8.79, 9.92, 2.65], [4.06, 0.48, 4.93], [8.41, 4.11, 5.91], [11.08, 2.82, 10.95], [5.04, 8.54, 4.1], [10.41, 1.34, 9.11], [4.56, 7.91, 0.6], [6.4, 7.4, 8.93], [1.83, 10.94, 5.24], [0.11, 6.31, 8.29], [7.26, 3.5, 8.03], [4.15, 3.13, 8.06], [5.48, 3.38, 2.55], [2.91, 0.91, 1.06], [3.68, 2.79, 10.55]], "O": [[0.32, 5.48, 7.21], [4.31, 5.95, 5.89], [7.91, 1.99, 2.49], [1.07, 10.49, 4.2], [7.24, 6.87, 9.86], [6.87, 11.09, 9.46], [6.0, 8.68, 9.05], [7.81, 1.47, 5.04], [11.05, 1.62, 10.3], [5.39, 0.19, 4.94], [1.99, 1.29, 1.97], [4.95, 4.59, 2.17], [9.02, 5.14, 10.9], [0.03, 4.46, 5.12], [11.0, 1.36, 3.21], [1.99, 0.4, 8.54], [10.14, 10.11, 2.68], [6.03, 3.21, 3.79], [0.06, 2.9, 1.04], [8.08, 9.19, 1.74], [3.34, 6.63, 8.24], [7.53, 10.35, 6.11], [6.77, 2.33, 8.56], [10.47, 6.07, 9.3], [7.47, 1.77, 11.13], [0.84, 7.46, 8.32], [4.28, 10.63, 9.67], [4.01, 2.4, 6.91], [5.45, 8.8, 5.39], [1.26, 0.4, 6.25], [3.18, 10.71, 5.16], [7.37, 3.62, 6.66], [2.04, 10.08, 10.67], [3.31, 1.72, 0.05], [5.95, 6.64, 7.88], [8.44, 3.86, 4.55], [4.53, 6.55, 0.47], [4.68, 4.39, 8.04], [3.4, 10.87, 1.21], [1.39, 3.51, 3.17], [9.06, 1.27, 9.06], [8.0, 10.54, 3.59], [6.4, 11.14, 1.41], [2.22, 5.78, 4.23], [4.01, 7.66, 3.89], [9.41, 4.78, 6.55], [3.37, 8.55, 0.62], [9.95, 11.13, 5.13], [5.53, 2.37, 1.62], [11.06, 1.12, 7.93], [3.57, 1.75, 4.7], [5.29, 10.55, 7.37], [3.89, 4.05, 11.04], [10.96, 3.96, 10.19], [7.66, 4.5, 8.84], [5.75, 8.6, 0.61], [6.42, 4.77, 11.22], [5.66, 9.16, 3.07], [3.79, 2.52, 9.21], [2.35, 7.7, 6.05], [2.46, 3.62, 5.64], [2.69, 9.21, 8.16]], "Si": [[6.85, 1.45, 1.35], [1.53, 4.35, 4.52], [7.54, 1.31, 9.58], [7.54, 2.63, 3.96], [5.64, 10.23, 8.9], [2.73, 10.4, 9.24], [10.87, 11.09, 3.78], [6.46, 9.54, 1.72], [4.58, 5.89, 7.49], [7.56, 5.32, 10.22], [8.35, 11.21, 5.02], [3.22, 6.78, 5.01], [5.92, 10.25, 5.94], [4.93, 5.0, 0.59], [0.78, 2.27, 2.34], [2.29, 7.74, 7.67]]}}, "density": {"method": "The volume that VASP's r²SCAN+rVV10 gave after the learned potential's quench.", "known_error": "It was 4% from the measured density (root mean square) in 45 oxide glasses and dense films.", "g_per_cm3": 1.94}, "thermal_conductivity": {"method": "Calculated by the harmonic theory of Allen and Feldman, in r²SCAN+rVV10 without spin, by our plane-wave PAW DFT code. That relaxed the cell's atoms again at its volume, to 0.003 eV/Å, and found its force constants by perturbation theory, at 500 eV and Γ. They were interpolated to 4×4×4 wavevectors, with the long-ranged forces of the Born charges. A mode's diffusivity sums its couplings to the others by the heat flux, and we gave that sum's delta function a Gaussian's standard deviation of 1.9 meV, which is four spacings of the lower half of the modes. The modes have Bose–Einstein statistics, and the structure is frozen at every temperature. Anharmonicity, the long free paths of sound waves, any electrons' heat and a film's interfaces are left out.", "known_error": "It usually reads low, and it failed its check on films. For about 55 bulk oxide glasses at room temperature, it gave a median 0.8 of the measured value, and 0.65 to 1.1 for eight in ten. About a quarter of those were measured as diffusivities, which we multiplied by our own heat capacities. For 19 oxide and nitride films the median was 0.8 too, but that range was 0.5 to 1.6, and it predicted the changes between one laboratory's films no better than assuming none. In–Zn and In–Ga–Zn oxides read 0.45 to 0.75, and no oxide of Hf or Zr could be checked. Other temperatures are nearly unchecked, and the cold values can be much lower still, as Si₃N₄'s was at 100 K.", "cautions": ["Some of these results are doubtful; see the notes after them."], "at_300_k_w_per_m_k": 0.662, "along_x_y_and_z_at_300_k_w_per_m_k": [0.64, 0.668, 0.678], "by_temperature_w_per_m_k": {"100 K": 0.339, "150 K": 0.454, "200 K": 0.54, "250 K": 0.607, "300 K": 0.662, "400 K": 0.745, "500 K": 0.804, "600 K": 0.846}, "notes_on_the_results": {"cautions": ["In this cell, some interpolated modes away from Γ are imaginary, and are left out."]}}, "dielectric_response": {"method": "Perturbation theory in r²SCAN+rVV10 by our DFT code, on a shifted 2×2×2 mesh, with the ions' part from the harmonic modes at Γ. One soft mode can dominate that part in a cell.", "known_error": "These weren't themselves checked against measurements. In 356 oxide cells both constants were a median 2% above those of a method in VASP, whose static constant erred by about 25% against measured oxides. That one was 1.6 to 1.8 times too high for five of nine films with much La or Zr, and only 0.4 to 0.6 of the four highest measured constants, those of Nb₂O₅, SrTa₂O₆, LaLuO₃ and a bismuth borate.", "electronic_dielectric_constant": 2.07, "static_dielectric_constant": 3.4, "mean_born_charges_e": {"B": 2.25, "O": -1.55, "Si": 3.21}}, "run_times": ["r²SCAN+rVV10 relaxation, perturbation theory with a field and Allen–Feldman sums in our DFT code (98 atoms): 593 s on 16 vCPUs (AMD EPYC)."]}